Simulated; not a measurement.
{"formula": "K2TlInSe4", "space_group": "I-4", "property": "refractive index and optical absorption", "method": {"name": "r²SCAN+rVV10 by independent particles, moved to HSE06's gap, without excitons, local fields, phonons or spin–orbit coupling", "program": "dft", "known_error": "In our tests on 54 crystals with direct gaps over 1.2 eV, it missed the refractive index measured below the gap by 3% on average, while Abbe numbers were about a quarter too high, and absorption near the edge was often only half the measured."}, "notes": ["If p, d or f levels of Tl form a band edge, spin–orbit coupling mixes them, which can shrink the spread between polarisations.", "The onsets share the error of HSE06's gap. In our tests on 150 semiconductors to which it gave 1 to 4 eV, HSE06 missed the measured gap by 0.3 eV on average, and was up to about 1 eV too narrow in ionic ones.", "The remaining notes are on the crystal's structure and ground state.", "The gap in r²SCAN+rVV10 is typically 20 to 30% too narrow, by our tests."], "caution": "Some of these results are doubtful; see the notes after them.", "structure": {"cell": {"a": 7.619, "c": 8.837}, "sites": [["K", "2a", 0, 0, 0], ["K", "2c", 0, 0.5, 0.25], ["Tl", "2b", 0, 0, 0.5], ["In", "2d", 0, 0.5, 0.75], ["Se", "8g", 0.1862, 0.2549, 0.6273]], "relaxed_in": "r²SCAN+rVV10", "starting_structure": "a calculated one from the Alexandria database"}, "values": {"refractive_index_at_long_wavelengths": 2.39, "electronic_permittivity": 5.73, "refractive_index_at_589_nm": 2.71, "refractive_index_at_589_nm_by_polarisation": {"across c": 2.79, "along c": 2.55}, "birefringence_at_long_wavelengths": 0.209, "birefringence_at_589_nm": 0.233, "abbe_number": null, "onset_of_direct_absorption_at_1_per_μm_eV": 1.76, "onset_above_band_gap_eV": 0.09, "onset_of_direct_absorption_at_10_per_μm_eV": 2.69, "direct_absorption_at_589_nm_per_μm": 2.2, "efficiency_of_an_ideal_solar_cell_0.5_μm_thick_by_direct_absorption_percent": 24.9}, "ground_state": {"method": "r²SCAN+rVV10", "program": "dft", "energy_above_hull_meV_per_atom": 58, "magnetic_order": "none"}, "notes_on_the_results": {"notes": ["Every transition is moved up by 0.44 eV, which makes the least direct gap 1.68 eV, as in HSE06. That is also its band gap.", "The transition across r²SCAN+rVV10's least direct gap, at Γ, is allowed: its Kane energy 2|p|²/m is 1.33 eV, as a mean over polarisations (0.00 across c and 4.0 along c).", "Some polarisation reaches 1 per μm at 1.69 eV, and at 2.36 eV all of them do, a spread of 0.68 eV. By axis, it is first reached at 2.36 eV across c and 1.69 eV along c.", "Up to 9 eV, the mean ε₂, smoothed by 0.1 eV, has 5 peaks, of which the lowest in energy and the most prominent are 6.1 at 3.2 eV, 6.9 at 3.9 eV, 6.0 at 5.3 eV and 7.9 at 6.0 eV.", "Light of 589 nm lies above the direct gap, so the index there is the real part of a complex one, which we haven't tested and which can change fast with the wavelength. The mean index rises by 0.3710 from 656 to 486 nm, for an Abbe number of 4.6, which doesn't count, since the crystal absorbs at or near those wavelengths.", "Sunlight (AM1.5G) offers 23.2 mA/cm² above the band gap of 1.68 eV, of which a film 500 nm thick on a mirror, with no reflection at its front, absorbs 19.7. With only the radiative loss of a perfect absorber with that gap, a film's efficiency would be 24.9%."]}, "run_times": {"this_property": ["HSE06 single point (8 atoms, 4×4×4 k-mesh): 12 s on 16 vCPUs (AMD EPYC).", "r²SCAN+rVV10 single point with independent-particle optics (8 atoms, 4×4×4 k-mesh, 99 bands, k·p interpolation between the k-points): 43 s on 4 vCPUs (Intel Xeon).", "r²SCAN+rVV10 single point with independent-particle optics (8 atoms, 4×4×4 k-mesh, 1 k-point for the optics, 14 empty bands): 24 s on 4 vCPUs (Intel Xeon).", "Together these used 7.7 vCPU-minutes."]}}